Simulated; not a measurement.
{"formula": "Mn6Ru6Ga3Ge", "space_group": "R-3m", "property": "orbital make-up of the electronic states", "method": {"name": "r²SCAN, with Löwdin's projections of the states", "program": "our DFT code", "known_error": "In our tests on 61 crystals, our DFT code and VASP agreed within 0.05 eV on a centre and 1 point on a share nine times in ten, but another choice of orbitals often changes a share by 10 to 60% of itself, and typically moves a centre by 0.1 eV, or by 0.3 for an early metal's d and 0.7 for a metal's p."}, "notes": ["Our DFT code projects the states on free atoms' orbitals, made orthogonal by Löwdin's method, and our own script averages over energy, so counts and shares are approximate.", "A shell's centre is the mean energy of the middle 80% of its filled states, over all its element's atoms, and its marks are the means around their 10% and 90% points. Its count includes its share of the bonds, so a formally empty shell has one too.", "Energies are from the Fermi level, and states are counted down to −12 eV, or −17 for Ga 4s, Ga 4p, Ge 4s and Ge 4p. A shell may have gaps between its marks, so its centre is a mean and needn't be a level. Weight in a distant band can pull a mark far out, and the centre too.", "Densities of states are of both spins, and are converged to about 5%, except beside narrow peaks and in dips. Those at the Fermi level are averaged over about 0.1 eV, so beside a steep edge they take in its tail.", "The rest of the states lies in shells that aren't named, such as most elements' outer s, or in no orbital, as between the atoms. Most metals' empty p shells aren't projected on, so their neighbours' counts and shares take in part of that weight.", "The remaining notes are on the crystal's structure and ground state.", "r²SCAN can give a metal moments that are too large, or that the real one lacks, and can choose the wrong order.", "r²SCAN's large moments on Mn made several metals' volumes over 5% too large in our tests."], "values": {"filled_shells": {"Mn 3d": {"electrons_per_atom": 5.6, "centre_eV": -3.02, "lower_mark_eV": -4.7, "upper_mark_eV": -1.1}, "Ru 4d": {"electrons_per_atom": 7.5, "centre_eV": -2.6, "lower_mark_eV": -5.0, "upper_mark_eV": -0.8}, "Ga 4s": {"electrons_per_atom": 1.2, "centre_eV": -7.52, "lower_mark_eV": -9.0, "upper_mark_eV": -2.5}, "Ga 4p": {"electrons_per_atom": 2.5, "centre_eV": -3.79, "lower_mark_eV": -6.0, "upper_mark_eV": -1.1}, "Ge 4s": {"electrons_per_atom": 1.3, "centre_eV": -9.87, "lower_mark_eV": -10.9, "upper_mark_eV": -4.4}, "Ge 4p": {"electrons_per_atom": 2.8, "centre_eV": -4.52, "lower_mark_eV": -6.2, "upper_mark_eV": -1.6}}, "states_at_the_fermi_level_per_eV_per_atom": 0.5, "mean_states_per_eV_per_atom_in_ranges_from_the_fermi_level": {"−1.5 to 0 eV": 0.82, "−0.3 to 0 eV": 0.4, "0 to 0.3 eV": 0.47, "0 to 1.5 eV": 0.62}, "shares_at_the_fermi_level_percent": {"Ru 4d": 52, "Mn 3d": 35, "Ga 4p": 5, "Ge 4p": 1, "Ga 4s": 1, "the rest": 7}, "states_at_the_fermi_level_per_eV_per_atom_of_its_element": {"Mn 3d": 0.46, "Ru 4d": 0.7, "Ga 4s": 0.023, "Ga 4p": 0.13, "Ge 4s": 0.022, "Ge 4p": 0.09}}, "structure": {"cell": {"a": 4.235, "c": 41.485}, "sites": [["Mn", "6c", 0, 0, 0.0627], ["Mn", "6c", 0, 0, 0.1247], ["Mn", "6c", 0, 0, 0.3739], ["Ru", "6c", 0, 0, 0.1872], ["Ru", "6c", 0, 0, 0.3116], ["Ru", "6c", 0, 0, 0.4371], ["Ga", "3a", 0, 0, 0], ["Ga", "6c", 0, 0, 0.2488], ["Ge", "3b", 0, 0, 0.5]], "relaxed_in": "r²SCAN", "starting_structure": "a calculated one, made by putting other elements into a structure from the Materials Project or the Crystallography Open Database and relaxing it with the learned potential PET-OMat"}, "ground_state": {"method": "r²SCAN", "program": "our DFT code", "energy_above_hull_meV_per_atom": 0, "magnetic_order": "antiferromagnetic"}, "notes_on_the_results": {"notes": ["Within 1.5 eV of the Fermi level the density of states, per eV and atom and averaged over about 0.1 eV, is highest (1.39) at −1.30 eV. Within 1.5 eV of the Fermi level it is lowest (0.37) at −0.15 eV."]}, "run_times": {"this_property": ["Our DFT code, r²SCAN single point with density of states (32 atoms, 10×10×10 k-mesh, 18×18×18 k-mesh for the density of states, spin-polarised): 10 min on 16 vCPUs (AMD EPYC)."]}}